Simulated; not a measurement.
{"fragment": "CCHCHC", "formula": "C4H2", "face": "RuAl(110)", "about": "Part of a network of reactions for the thermal atomic layer deposition of RuAl on itself. The slab was cut from the crystal at rev-vdW-DF2's lattice (a = 2.993 Å), and is 6.3 Å thick, with its lowest 50% of atoms held and Al and Ru outermost. In rev-vdW-DF2 its surface energy is 42% above that of the lowest face that was tried, (100), at chemical potentials midway between those of the film's equilibria with its two neighbouring solids. In rev-vdW-DF2's tests of this slab with Cl, CO and an adatom, a finer k-mesh than the energies' moved an energy of adsorption by up to 0.007 eV (0.4%), a wider cell (where the site was the same) by 0.01 eV (0.6%), and more held layers by 0.05 eV (2.7%), where the percentages are of those energies' mean size. The clean slab has no moment in rev-vdW-DF2, but r²SCAN+rVV10 has a magnetic state that is 1 meV an atom lower, which isn't used.", "method": "Plane-wave PAW DFT. rev-vdW-DF2 made the structures and vibrations, from starts that learned potentials proposed, and r²SCAN+rVV10, optB88-vdW and RPBE are single points on those structures. optB88-vdW is close kin to rev-vdW-DF2, so their agreement shows little, and RPBE has no dispersion, so it binds large fragments too weakly. A star marks what is adsorbed. Each fragment is alone in its cell on a clean face, where a film that grows is crowded and rough. Energies are electronic, with no zero-point energy unless they say so. The slab is Al32Ru32, with its lowest 32 atoms held, in a cell of 1.01 nm² by 22.5 Å, with a dipole correction. Its k-mesh is 2×2 shifted for structures and 3×3 for energies, which are extrapolated from a Gaussian smearing of 0.2 eV. Each energy had a search for lower electronic states. rev-vdW-DF2's also tested for a magnet, and the other methods have spin only where it found one. Free molecules and solids were relaxed in rev-vdW-DF2 too, in cells and meshes of their own, and each method has one cutoff for them and the slab. Atoms count as bonded within 1.22 times the sum of their covalent radii plus 0.1 Å, and hollows of different stacking aren't told apart. Wavenumbers are with the slab held still, so by the reduced mass the stretch of a bond to one of its atoms is too low, by up to about half where that atom is much the lighter.", "search": "The learned potential PET-MAD relaxed 112 starts, which were made by docking it at random sites. It then tried 64 changes to the lowest. Another learned potential relaxed 144 more starts. DFT relaxed 4 of the proposed structures.", "known_errors": ["Against 9 binding energies of H, O and small molecules on Ru, Rh and Ir, derived from measurements, the mean absolute error was 0.33 eV (29% of the mean size) in rev-vdW-DF2, 0.49 (43%) in r²SCAN+rVV10, 0.33 (29%) in optB88-vdW and 0.29 (25%) in RPBE. In rev-vdW-DF2, all of them were too strong. RPBE's error is mostly that of NH₃ and two alkanes, which it binds too weakly or not at all. In rev-vdW-DF2, 7 differences between them of over 0.2 eV (0.61 on average) were 25% off, and 100% had the right sign. So rev-vdW-DF2 missed our pass mark (0.2 eV and 25%, with differences under 50% off and 85% right in sign). Trends between faces are barely tested. No measured case had a halogen, a precursor or a large ligand, or was on Mo or a compound.", "A random 75 early fragments were searched again, about three times as hard and from another seed. In rev-vdW-DF2 that found a state over 0.1 eV lower (3% of a mean formation energy) in 6 of them, by at most 0.8 eV. The larger ones among them had had about 50 to 65 starts on PET-MAD, where later ones have 112."], "first_starts_that_became_something_else_on_PET-MAD": {"CHCCHC*": 2, "CHCCC* + H*": 1, "cyclo[CCH(C)CH]*": 1}, "formation_energy_eV": {"reaction": "4 CH4(g) → CCHCHC* + 7 H2(g)", "rev-vdW-DF2": 4.22, "r²SCAN+rVV10": 4.67, "optB88-vdW": 4.29, "RPBE": 5.45, "range": "1.23 eV, 26% of their mean size (0.45 eV without RPBE)", "signs": "agree"}, "in_rev-vdW-DF2": {"bonded": "C to 1 Al and 2 Ru (×2)", "bonds_to_the_slab_Å": {"C1–Ru(s)": [1.98, 1.98], "C1–Al(s)": [2.15], "C6–Ru(s)": [1.98, 1.98], "C6–Al(s)": [2.15]}, "own_bonds_Å": {"C1–C2": 1.44, "C2–H3": 1.09, "C2–C4": 1.39, "C4–H5": 1.09, "C4–C6": 1.44}, "bader_charge_e": -1.42, "bader_charges_e": {"C1": -0.74, "C2": -0.03, "H3": 0.06, "C4": -0.03, "H5": 0.06, "C6": -0.74}, "work_function_eV": {"clean": 4.91, "with_it": 4.62}, "d_band_centre_of_the_bonded_atoms_when_clean_eV": -0.83, "largest_move_of_a_slab_atom_Å": 0.26, "wavenumbers_cm-1": "134 231 352 380 429 438 472 509 616 709 840 1015 1105 1136 1321 1322 3033 3048", "poses_and_their_eV_above_it_on_the_structures_mesh": [["C to 1 Al and 2 Ru (×2)", 0.0], ["C to 1 Al and 2 Ru (×2)", 0.21], ["C to 1 Al and 2 Ru; C to 1 Ru (×2); C to 2 Al and 2 Ru", 0.28]], "structure_Å": "C1 0.00 0.00 1.28; C2 0.66 -0.46 2.47; H3 0.24 -0.16 3.43; C4 1.80 -1.26 2.47; H5 2.23 -1.56 3.43; C6 2.45 -1.74 1.28; Al(s) 1.23 -0.87 -0.26; Ru(s) 0.35 1.54 0.10; Ru(s) -1.34 -0.85 0.10; Ru(s) 2.10 -3.28 0.10; Ru(s) 3.79 -0.89 0.10"}, "run_times": ["a search for a fragment's poses with the learned potential PET-MAD (70 atoms): 406 s on 16 vCPUs (Intel Xeon).", "relaxations with a learned potential, and not DFT (70 atoms): 16 s on one shared H100.", "rev-vdW-DF2 relaxation of a slab, 5 runs (64 to 70 atoms): 22 to 85 s each on 16 vCPUs (AMD EPYC, Intel Xeon).", "rev-vdW-DF2 single point on a slab, with a search for lower electronic states, 3 runs (64 to 70 atoms): 40 to 566 s each on 16 vCPUs (AMD EPYC, Intel Xeon).", "r²SCAN+rVV10 single point on a slab, with a search for lower electronic states, 2 runs (64 to 70 atoms): 60 to 294 s each on 16 vCPUs (AMD EPYC, Intel Xeon).", "optB88-vdW single point on a slab, with a search for lower electronic states, 2 runs (64 to 70 atoms): 34 to 61 s each on 16 vCPUs (AMD EPYC, Intel Xeon).", "RPBE single point on a slab, with a search for lower electronic states, 2 runs (64 to 70 atoms): 22 to 23 s each on 16 vCPUs (AMD EPYC, Intel Xeon).", "rev-vdW-DF2 force constants of an adsorbate by finite differences in the DFT code (70 atoms): 416 s on 16 vCPUs (AMD EPYC)."]}